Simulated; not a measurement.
{"formula": "Cu2FeInSe4", "space_group": "I-42m", "property": "band gap", "method": {"name": "HSE06, without phonons or spin–orbit coupling", "program": "dft", "known_error": "In our tests on 44 magnetic insulators of 3d metals, HSE06 missed the measured gap, mostly an edge of absorption, by 0.7 eV on average, and was usually too wide."}, "notes": ["Whether the gap is direct is judged in the zone of the magnetic cell, which is twice as large as the crystal's primitive cell and folds its bands.", "HSE06 can open a false gap in a magnetic chalcogenide, pnictide or intermetallic compound of V, Cr, Fe, Co or Ni that is really a metal, or make a real gap far too wide: in one of our tests three times the measured one.", "HSE06 with spin–orbit coupling isn't set up here for magnets.", "Spin–orbit coupling, which is left out, may change this gap.", "The remaining notes are on the crystal's structure and ground state.", "A non-collinear magnetic order, of which none was calculated, may be lower.", "r²SCAN can choose the wrong magnetic order, or give one to a crystal that really has none."], "caution": "The crystal's structure or ground state is in some doubt; see the notes after the results.", "structure": {"cell": {"a": 5.689, "c": 11.306}, "sites": [["Cu", "4d", 0, 0.5, 0.25], ["Fe", "2a", 0, 0, 0], ["In", "2b", 0, 0, 0.5], ["Se", "8i", 0.2344, 0.2344, 0.133]], "relaxed_in": "r²SCAN", "starting_structure": "a calculated one from the Materials Project"}, "values": {"band_gap_eV": 1.14, "gap_type": "indirect", "least_direct_gap_eV": 1.22, "band_gap_with_spin_orbit_eV": null}, "ground_state": {"method": "r²SCAN", "program": "dft", "energy_above_hull_meV_per_atom": 32, "band_gap_eV": 0.29, "magnetic_order": "antiferromagnetic"}, "notes_on_the_results": {"notes": ["The remaining notes are on the crystal's structure and ground state.", "Calculated moments can open a gap as narrow as this crystal's in one that is really a metal, as r²SCAN's do in TaSe₂, though a real gap may also be wider."]}, "run_times": {"this_property": ["HSE06 single point with band energies (16 atoms, 25 k-points, bands at 8 k-points, spin-polarised): 3.5 min on 16 vCPUs (AMD EPYC)."]}}